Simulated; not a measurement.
{"formula": "SiC", "space_group": "F-43m", "property": "point defect", "of": {"defect": "Ba on Si's site"}, "method": {"name": "HSE06 supercell at one k-point, with the atoms relaxed from where r²SCAN left them after a search in PBEsol, and corrected for its size, with r²SCAN's changes of energy in a larger supercell of 144 atoms", "program": "VASP 6.6.1, with our DFT code for the band gap and the permittivities, and pydefect 0.10.1 for the correction", "known_error": "This sort of defect wasn't checked systematically, but donors' levels deeper than 0.1 eV were 0.3 eV from measured ones on average, and anion vacancies' 0.5 eV; those tests had no larger supercell and no relaxation in the hybrid. This method failed a later check on impurities of many sorts, though it would have passed without the cases in Ge. It missed 11 of 52 measured levels, and we allowed at most a fifth. With each missed one put at a band edge, it was off by 17% of the gap on average, and a guess of mid-gap by 24%. That leaves out 54 more, which it hadn't settled or hadn't been run for. Of the 33 in hosts other than Ge it missed 2, and was off by 9%, against that guess's 24%."}, "notes": ["Each charge's spin was chosen at a k-point that splits degenerate levels, and in PBEsol unless another came close there, so a higher one may be the true one. Only the nearest neighbours are listed, so longer bonds may be left out.", "The remaining notes are on the crystal's structure and ground state.", "The gap in r²SCAN is typically 20 to 30% too narrow, by our tests."], "caution": "Some of these results are doubtful; see the notes after them.", "values": {"host_band_gap_eV": 2.23, "stable_charges": [2, 1, 0, -1], "transition_levels": [{"charges": "+2/+1", "above_valence_band_eV": 0.79, "below_conduction_band_eV": 1.44}, {"charges": "+1/0", "above_valence_band_eV": 1.31, "below_conduction_band_eV": 0.92}, {"charges": "0/-1", "above_valence_band_eV": 1.76, "below_conduction_band_eV": 0.47}], "capture_of_a_carrier": {"charge_before": 0, "captures": "hole", "zero_phonon_line_eV": 1.31, "relaxation_energy_eV": 0.45, "mean_phonon_energy_meV": 73, "huang_rhys_factor": 6.1, "classical_barrier_to_nonradiative_capture_eV": 0.42, "emission_peak_if_radiative_eV": 0.86, "emission_width_at_300_K_eV": 0.45}}, "structure": {"cell": {"a": 4.356}, "sites": [["Si", "4a", 0, 0, 0], ["C", "4c", 0.25, 0.25, 0.25]], "relaxed_in": "r²SCAN", "starting_structure": "a measured one from the Crystallography Open Database"}, "ground_state": {"method": "r²SCAN", "program": "our DFT code", "energy_above_hull_meV_per_atom": 0, "magnetic_order": "none"}, "notes_on_the_results": {"notes": ["Charges from +4 to −2 were calculated, in a supercell of 72 atoms whose images lie 9.7 Å apart. There, at one mean-value k-point, away from Γ, VASP relaxed 28 defect structures with PBEsol, and then, with r²SCAN, the best at each charge that the defect held. A relaxation stops, often at its first step in the second functional, once it is predicted to gain under 4 meV more in the first or 8 meV in the second, and that gain is counted. One that runs out of steps may have up to 50 meV left. The size correction (after Kumagai and Oba) uses a static permittivity of 9.8.", "VASP then relaxed the perfect cell and seven of the defect's structures in HSE06, on the same lattice. The perfect cell's atoms hardly moved. The valence-band top is the perfect cell's highest level, moved by r²SCAN's step from its k-point to the true top, and the gap of 2.2 eV is HSE06's by our DFT code.", "With r²SCAN, VASP also relaxed the states that are stable or nearly so in a larger supercell, of 144 atoms whose images lie 12.7 Å apart, and corrected them likewise. That changed their energies by −0.59 eV at +2, +0.03 eV at +1, +0.06 eV at 0 and +0.02 eV at −1. HSE06 wasn't run in that cell, and its energies at those charges are given the same changes. A still larger cell might move a level by up to as much again, either way.", "At a charge of +2 the larger supercell lowered the energy by 0.61 eV against the nearest other charges', so the first one was relaxed again with r²SCAN, from HSE06's structure. It ended 0.53 eV lower than before, in much the same form as the larger cell's. HSE06's own relaxation has already reached that form, so its energy at that charge is given a change of −0.05 eV instead.", "As the Fermi level rises through the gap, the defect's charge goes from +2 to +1, then 0, then −1. (+2/+1) lies 0.79 eV above the valence-band top and 1.44 eV below the conduction-band bottom. (+1/0) lies 1.31 eV above the valence-band top and 0.92 eV below the conduction-band bottom. (0/−1) lies 1.76 eV above the valence-band top and 0.47 eV below the conduction-band bottom.", "Counting from the valence-band top, the study from r²SCAN's energies, in the same gap, has (+2/+1) at 0.96 eV; (+1/0) at 1.46 eV; (0/−1) at 1.91 eV.", "At a charge of −1, with one unpaired electron and 54% of the atoms' spin on one C, it has 4 C at 2.35 to 2.40 Å, where Si had 4 C at 1.89 Å. At a charge of 0, with two unpaired electrons and 77% of the atoms' spin on two C and one Ba, it has 4 C at 2.38 to 2.41 Å, where Si had 4 C at 1.89 Å. At a charge of +1, with one unpaired electron and 69% of the atoms' spin on three C, it has 4 C at 2.38 to 2.43 Å, where Si had 4 C at 1.89 Å. At a charge of +2, with two unpaired electrons and 75% of the atoms' spin on four C and one Ba, it has 4 C at 2.41 Å, where Si had 4 C at 1.89 Å.", "The defect's own relaxation in HSE06 gained 0.03 eV at +4, 0.05 eV at +3, 0.25 eV at +2, 0.01 eV at +1, 0.01 eV at 0, 0.01 eV at −1 and 0.00 eV at −2.", "At a charge of 0 the defect can capture a hole from the valence-band top, which frees 1.31 eV. The atoms then move, by 2.2 amu^½ Å in mass-weighted distance, and give 0.45 eV to phonons, so the emission peaks at 0.86 eV. Of that relaxation, 0.10 eV is the correction for the cell's size, mostly for the ions' polarisation beyond it. The motion and its forces are only those within the cell. By the forces that set off that motion, the phonons' mean energy is 73 meV, and so the Huang–Rhys factor is 6.1. That makes the band 0.42 eV wide at half its height in the cold, and 0.45 eV at 300 K. The two states' parabolas cross 0.42 eV up, which is the classical barrier to capture without light. Any error in HSE06's gap passes into these energies. Stiff modes rule the phonons' mean energy, so the Huang–Rhys factor is a lower bound. In our one test, HSE06 put the emission of C in GaN 0.6 eV too low.", "In r²SCAN another spin lay about as low at a charge of +1. The hybrid wasn't run with that spin, so such a charge may be more stable than it seems here.", "The functionals r²SCAN and HSE06 agree that this defect can turn positive (a donor level) or negative (an acceptor level), and that it is stable at a charge of +2, +1, 0 and −1. A level counts here however deep it is, and needn't dope the crystal. Of the levels that can be compared, (+2/+1) differs most: r²SCAN and HSE06 put it 43% and 35% of the way up their gaps, and differ by 8% of the gap. These results aren't independent: the hybrid starts from r²SCAN's structures and spins and tries no other charge, and r²SCAN takes HSE06's band edges. The defect wasn't calculated in DD-RSH-CAM."]}, "run_times": {"this_property": ["Our DFT code, r²SCAN single point (2 atoms, 432 k-points): 3 s on 4 vCPUs (AMD EPYC).", "Our DFT code, HSE06 single point with band energies (2 atoms, 432 k-points, bands at 1 k-point): 4 s on 16 vCPUs (AMD EPYC).", "Our DFT code, r²SCAN single point with band energies (2 atoms, 10×10×10 k-mesh, bands at 4 k-points): 3 s on 4 vCPUs (AMD EPYC).", "Our DFT code, r²SCAN DFPT Γ-point phonons, permittivity and Born charges with their ground state (2 atoms, 432 k-points, further k-points of its own for the field's response): 5 s on 4 vCPUs (AMD EPYC).", "pydefect, finite-size charge corrections, 44 runs: 2 to 4 s each on 4 vCPUs, summing to 95 s.", "Its runs, timed or not, include those on the perfect crystal, and the semilocal search for the defect's structures."]}}